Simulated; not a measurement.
{"formula": "Eu2(SO4)3", "space_group": "R-3c", "property": "refractive index and optical absorption", "method": {"name": "r²SCAN by independent particles, moved to HSE06's gap, without excitons, local fields, phonons or spin–orbit coupling", "program": "dft", "known_error": "We have no test on magnets, and in our tests on 54 other crystals with direct gaps over 1.2 eV, it missed the refractive index measured below the gap by 3% on average."}, "notes": ["Spin–orbit coupling, which is left out, splits a partly filled f shell, and may change the gap and this spectrum markedly.", "The onsets share the error of HSE06's gap. We have no test on trivalent europium, whose empty 4f level may set the gap, and in our tests on three chalcogenides of divalent europium, whose gaps start from 4f levels, HSE06 was 1 to 1.5 eV narrower than the measured gap.", "The remaining notes are on the crystal's structure and ground state.", "r²SCAN puts Eu's filled 4f levels too high, which narrows the gap of a compound of divalent Eu or closes it, and its volume can be 5% too small. It also binds trivalent Eu too weakly, by about 0.6 eV for each Eu atom beyond its usual error, in our test against measurement.", "Beside the open 4f shell of trivalent Ce, Eu or Yb, the gap in r²SCAN usually opens at the 4f levels, and was 4 to 8 times too narrow in our tests on five oxides.", "r²SCAN can choose the wrong magnetic order, or give one to a crystal that really has none."], "caution": "Some of these results are doubtful; see the notes after them.", "structure": {"cell": {"a": 9.397, "c": 24.128}, "sites": [["Eu", "12c", 0, 0, 0.1431], ["S", "18e", 0.2838, 0, 0.25], ["O", "36f", 0.0293, 0.2087, 0.201], ["O", "36f", 0.0318, 0.2196, 0.9077]], "relaxed_in": "r²SCAN", "starting_structure": "a guess, made by putting other elements into another crystal's structure, and relaxing or resizing it with learned potentials"}, "values": {"refractive_index_at_long_wavelengths": 1.57, "electronic_permittivity": 2.48, "refractive_index_at_589_nm": 1.63, "refractive_index_at_589_nm_by_polarisation": {"across c": 1.65, "along c": 1.6}, "birefringence_at_long_wavelengths": 0.028, "birefringence_at_589_nm": 0.049, "abbe_number": 8.7, "onset_of_direct_absorption_at_1_per_μm_eV": 3.08, "onset_above_band_gap_eV": 0.0, "onset_of_direct_absorption_at_10_per_μm_eV": 3.17, "direct_absorption_at_589_nm_per_μm": 0, "efficiency_of_an_ideal_solar_cell_0.5_μm_thick_by_direct_absorption_percent": 3.7}, "ground_state": {"method": "r²SCAN", "program": "dft", "energy_above_hull_meV_per_atom": 24, "magnetic_order": "ferromagnetic"}, "notes_on_the_results": {"notes": ["Every transition is moved up by 2.65 eV, which makes the least direct gap 3.08 eV, as in HSE06. That is also its band gap.", "The transition across r²SCAN's least direct gap, at Γ, is forbidden or nearly so: its Kane energy 2|p|²/m is under 0.01 eV. No transition at that point up to 3.0 eV higher has a mean Kane energy of 1 eV. But absorption is strong just above that gap, so the transition across the least direct gap doesn't describe the edge.", "The polarisations' onsets lie close together: their spread, from where one reaches 1 per μm to where all do, is 0.07 eV.", "Up to 10 eV, the mean ε₂, smoothed by 0.1 eV, has peaks of 2.6 at 3.3 eV, 0.22 at 6.2 eV, 0.35 at 8.4 eV and 1.6 at 9.7 eV.", "Sunlight (AM1.5G) offers 1.5 mA/cm² above the band gap of 3.08 eV, of which a film 500 nm thick on a mirror, with no reflection at its front, absorbs 1.4. With only the radiative loss of a perfect absorber with that gap, a film's efficiency would be 3.7%. That is as uncertain as the absorption near the edge.", "The shift exceeds the gap that it corrects, so the strength of the absorption near the edge is uncertain. Where that absorption is strong, the index is uncertain too, even at long wavelengths. In a magnet one shift for all transitions is crude, and those within an ion's own shell, which colour many such crystals, are missing. r²SCAN misplaces the f levels of Eu, so the transitions from or to them are unreliable.", "The remaining notes are on the crystal's structure and ground state.", "The crystal lies 24 meV per atom above another structure of this formula, one built by analogy with a form of Sm₂S₃O₁₂, in space group C2/c.", "Its Eu has a moment of about 6 μB, which marks it as trivalent, or nearly so. The real trivalent ion has no moment in its ground state, since its orbital moment, which is left out here, cancels its spin. r²SCAN also puts its one empty majority-spin 4f level at or just above the Fermi level, which closes any real gap or makes it far too narrow."]}, "run_times": {"this_property": ["HSE06 single point with band energies (34 atoms, 16 k-points, bands at 2 k-points, spin-polarised): 92 s on 16 vCPUs (Intel Xeon).", "r²SCAN single point with independent-particle optics (34 atoms, 4×4×4 k-mesh, 305 bands, k·p interpolation between the k-points, spin-polarised): 91 s on 16 vCPUs (Intel Xeon).", "r²SCAN single point with independent-particle optics (34 atoms, 4×4×4 k-mesh, 1 k-point for the optics, 89 empty bands, spin-polarised): 66 s on 16 vCPUs (Intel Xeon).", "Together these used 66 vCPU-minutes."]}}